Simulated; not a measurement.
{"formula": "Ca3In2As4", "space_group": "C2/c", "property": "orbital make-up of the electronic states", "method": {"name": "r²SCAN+rVV10, with Löwdin's projections of the states", "program": "our DFT code", "known_error": "In our tests on 61 crystals, our DFT code and VASP agreed within 0.05 eV on a centre and 1 point on a share nine times in ten, but another choice of orbitals often changes a share by 10 to 60% of itself, and typically moves a centre by 0.1 eV, or by 0.3 for an early metal's d and 0.7 for a metal's p."}, "notes": ["Our DFT code projects the states on free atoms' orbitals, made orthogonal by Löwdin's method, and our own script averages over energy, so counts and shares are approximate.", "A shell's centre is the mean energy of the middle 80% of its filled states, over all its element's atoms, and its marks are the means around their 10% and 90% points. Its count includes its share of the bonds, so a formally empty shell has one too.", "Energies are from the valence-band top, and states are counted down to −17 eV. A shell may have gaps between its marks, so its centre is a mean and needn't be a level. Weight in a distant band can pull a mark far out, and the centre too.", "The shares of the highest filled and the lowest empty state are means over any states that are degenerate with them. Those within 0.3 eV can differ, since a flatter band nearby can outweigh that state.", "The rest of the states lies in shells that aren't named, such as most elements' outer s, or in no orbital, as between the atoms. Most metals' empty p shells aren't projected on, so their neighbours' counts and shares take in part of that weight.", "The empty d shell of Ca is projected on for the shares, and not for the counts.", "The d shell of Ca is wide enough to take in part of the neighbours' states, so its weight in the filled states can be too high.", "These states are calculated without spin–orbit coupling, which would split In 5p.", "The remaining notes are on the crystal's structure and ground state.", "The gap in r²SCAN+rVV10 is typically 20 to 30% too narrow, by our tests."], "caution": "The crystal's structure or ground state is in some doubt; see the notes after the results.", "structure": {"cell": {"a": 13.192, "b": 10.346, "c": 6.996, "beta": 91.88}, "sites": [["Ca", "4e", 0, 0.0971, 0.25], ["Ca", "8f", 0.1231, 0.3771, 0.0083], ["In", "8f", 0.1983, 0.1246, 0.5962], ["As", "8f", 0.1041, 0.3359, 0.4596], ["As", "8f", 0.1459, 0.0994, 0.9501]], "relaxed_in": "r²SCAN+rVV10", "starting_structure": "a guess, made by putting other elements into another crystal's structure, and relaxing or resizing it with learned potentials"}, "values": {"filled_shells": {"In 5s": {"electrons_per_atom": 1.0, "centre_eV": -6.72, "lower_mark_eV": -11.5, "upper_mark_eV": -4.3}, "In 5p": {"electrons_per_atom": 1.9, "centre_eV": null, "lower_mark_eV": null, "upper_mark_eV": -1.9}, "As 4s": {"electrons_per_atom": 1.6, "centre_eV": -10.55, "lower_mark_eV": -11.6, "upper_mark_eV": -6.9}, "As 4p": {"electrons_per_atom": 4.4, "centre_eV": -2.32, "lower_mark_eV": -4.8, "upper_mark_eV": -1.1}}, "shares_within_0.3_eV_of_the_valence_band_top_percent": {"As 4p": 90, "Ca 3d": 5, "In 5p": 1, "As 4s": 1, "the rest": 3}, "shares_within_0.3_eV_of_the_conduction_band_bottom_percent": {"Ca 3d": 32, "In 5s": 26, "As 4p": 19, "In 5p": 7, "As 4s": 4, "the rest": 12}, "shares_of_the_highest_filled_state_percent": {"As 4p": 96, "Ca 3d": 1, "the rest": 2}, "shares_of_the_lowest_empty_state_percent": {"As 4s": 29, "In 5s": 15, "As 4p": 13, "Ca 3d": 11, "In 5p": 2, "the rest": 29}}, "ground_state": {"method": "r²SCAN+rVV10", "program": "our DFT code", "energy_above_hull_meV_per_atom": 55, "magnetic_order": "none"}, "notes_on_the_results": {"notes": ["Part of In 5p lies far down, among the s bands, which pull its lower mark down to −10.7 eV, and can pull its centre too, which comes out at −5.01 eV, so neither is given as a value.", "The remaining notes are on the crystal's structure and ground state.", "The crystal lies 55 meV per atom above another structure of this formula, one from the Materials Project in space group Pnnm."]}, "run_times": {"this_property": ["Our DFT code, r²SCAN+rVV10 single point with density of states, 2 runs (18 atoms, 36 k-points, 392-point k-mesh for the density of states): 60 s each on 16 vCPUs (AMD EPYC).", "Of these, the runs added for the analysis of the shells (methods run: r²SCAN+rVV10) used 16 vCPU-minutes.", "Of these, the runs added for the analysis of the band edges (methods run: r²SCAN+rVV10) used 16 vCPU-minutes.", "A calculation may also rest on runs that weren't added for it."]}}